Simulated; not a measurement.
{"formula": "BeMnSi2O6", "space_group": "C2/c", "property": "effective masses", "method": {"name": "r²SCAN+U without spin–orbit coupling or phonons, as the bare bands' conductivity masses, averaged over each edge's carriers at 300 K", "program": "The DFT code and BoltzTraP2 26.3.1"}, "notes": ["A carrier's mass is the harmonic mean over directions.", "The distance to the next band is the least at one k-point, among the states within 0.1 eV of the edge.", "The moments are held in their order, which a real crystal may have lost at 300 K. Another order, even of nearly the same energy, can halve or double a heavy mass.", "Values are capped at 50 mₑ. A heavier mass is only rough, and the interpolation's noise can make it far too light.", "These masses can depend strongly on the U, and with the same U two codes differed by a quarter in one of our tests. Real carriers in such a crystal may hop as small polarons, which are left out.", "The remaining notes are on the crystal's structure and ground state.", "In our tests on oxides of divalent Mn or Ni, the gap in r²SCAN with a U was mostly too narrow, by up to 1.8 eV.", "r²SCAN+U can choose the wrong magnetic order, or give one to a crystal that really has none."], "caution": "Some of these results are doubtful; see the notes after them.", "values": {"electron_mass_mₑ": 0.53, "electron_masses_by_direction_mₑ": {"along b": 0.5, "at 5° from the normal to the ab plane": 0.52, "at 5° from a": 0.56}, "electron_density_of_states_mass_mₑ": 0.52, "effective_density_of_conduction_states_at_300_K_per_cm3": 9.4e+18, "distance_to_the_next_conduction_band_of_its_spin_eV": 0.79, "hole_mass_mₑ": 26, "hole_masses_by_direction_mₑ": {"at 3° from c": 9.7, "at 3° from the normal to the bc plane": "over 50", "along b": "over 50"}, "hole_density_of_states_mass_mₑ": 14, "effective_density_of_valence_states_at_300_K_per_cm3": 1.4e+21, "distance_to_the_next_valence_band_of_its_spin_eV": 0.0}, "structure": {"cell": {"a": 9.617, "b": 9.355, "c": 5.253, "beta": 113.98}, "sites": [["Be", "4e", 0, 0.2004, 0.25], ["Mn", "4e", 0, 0.8763, 0.25], ["Si", "8f", 0.1942, 0.4143, 0.6792], ["O", "8f", 0.0998, 0.2704, 0.5529], ["O", "8f", 0.1197, 0.0965, 0.1821], ["O", "8f", 0.1523, 0.4656, 0.9362]], "relaxed_in": "r²SCAN+U (U = 1.7 eV on Mn)", "starting_structure": "a calculated one from the Alexandria database"}, "ground_state": {"method": "r²SCAN+U", "program": "dft", "energy_above_hull_meV_per_atom": 18, "magnetic_order": "antiferromagnetic"}, "notes_on_the_results": {"notes": ["Holes: 9.67 mₑ at 3° from c, 120 at 3° from the normal to the bc plane and 590 along b, with a harmonic mean of 26.5. Their density-of-states mass, with all bands and valleys, is 14.3 mₑ. At the edge's own wavevector, the next band of its spin lies 0.32 eV lower. Among the states within 0.1 eV of the edge, that vertical distance falls to zero.", "The magnetic cell is twice as large as the crystal's primitive cell. That folds the bands, so the next band can be the same one, brought from another wavevector."], "on_the_method": {"known_error": "We have no test on magnets or on bands as narrow as its holes', whose masses depend strongly on the functional and the U, and whose real carriers often hop as small polarons."}}, "run_times": {"this_property": ["r²SCAN+U single point with band energies, 5 runs (40 atoms, 84 k-points, spin-polarised): from 68 s (bands at 133 k-points) to 2.2 min (bands at 320 k-points) on 16 vCPUs, summing to 8.6 min.", "BoltzTraP2, band interpolation and Boltzmann transport (40 atoms, 6 bands, 277 irreducible k-points): 3 s on 4 vCPUs (Intel Xeon).", "Together these used 2.3 vCPU-hours."]}}